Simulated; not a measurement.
{"formula": "Cs5Ti2S6", "space_group": "C2/c", "property": "relaxed structure and formation energy", "method": {"name": "r²SCAN+rVV10", "program": "dft"}, "notes": ["A learned potential took the relaxation's first steps, and DFT finished it. No distortion of lower symmetry was looked for, except any that an order of spins or orbitals brings, so the crystal may be unstable against one.", "The hull is built from a list of measured and predicted phases of these elements, in the same method. Most of those were relaxed by a learned potential and then loosely by DFT, which in a few left the potential's cell as it was.", "In our tests the cohesive energies of 22 transition metals missed by 0.4 eV per atom on average, and a compound carries its elements' errors in proportion.", "A label such as Cs1 counts that element's sites, in the structure's order.", "The formation energy is relative to bcc Cs, ω-Ti (lower in r²SCAN+rVV10 than its usual form) and orthorhombic S₈.", "Our list of phases has no other structure of this formula, so none was compared.", "Without a U, the gap in r²SCAN+rVV10 of a compound with moments on an open d shell can be several times too narrow.", "r²SCAN+rVV10 can choose the wrong magnetic order, or give one to a crystal that really has none."], "caution": "Some of these results are doubtful; see the notes after them.", "structure": {"cell": {"a": 13.263, "b": 8.241, "c": 18.147, "beta": 101.92}, "sites": [["Cs", "4e", 0, 0.1008, 0.25], ["Cs", "8f", 0.0594, 0.2446, 0.9973], ["Cs", "8f", 0.1625, 0.4344, 0.7176], ["Ti", "8f", 0.2288, 0.647, 0.9295], ["S", "8f", 0.0705, 0.4321, 0.3712], ["S", "8f", 0.1499, 0.0598, 0.6326], ["S", "8f", 0.2321, 0.0684, 0.4435]], "relaxed_in": "r²SCAN+rVV10", "before_relaxation": {"source": "a calculated one from the Alexandria database", "space_group": "C2/c", "cell": {"a": 13.471, "b": 8.677, "c": 17.968, "beta": 101.82}, "sites": [["Cs", "4e", 0, 0.1172, 0.25], ["Cs", "8f", 0.0595, 0.239, 0.9973], ["Cs", "8f", 0.1575, 0.42, 0.7198], ["Ti", "8f", 0.2281, 0.6458, 0.9302], ["S", "8f", 0.0708, 0.437, 0.3757], ["S", "8f", 0.153, 0.0609, 0.6342], ["S", "8f", 0.2271, 0.0819, 0.4398]]}}, "values": {"formation_energy_eV_per_atom": -1.607, "energy_above_hull_meV_per_atom": 3, "cohesive_energy_eV_per_atom": 4.08, "band_gap_eV": 1.16, "gap_is_direct": false, "least_direct_gap_eV": 1.36, "density_g_per_cm3": 3.26, "volume_Å3_per_atom": 37.32, "magnetic_order": "ferromagnetic", "kind_of_order_is_decided_in_this_method": false, "net_moment_μB_per_formula_unit": 1.0, "dimensions_of_bonding": 3, "is_polar": false, "nearest_neighbours_Å": {"Ti–S": 2.24, "Cs–S": 3.36}, "neighbours": {"Cs1": "6 S (2 at 3.46, 2 at 3.51 and 2 at 4.17 Å)", "Cs2": "6 S at 3.53 to 3.83 Å [2 more S at 4.46 to 4.52 Å]", "Cs3": "5 S at 3.36 to 3.49 Å", "Ti": "4 S at 2.24 to 2.36 Å and 1 Ti at 3.02 Å [TiS₄ tetrahedron, angles 100 to 112°]", "S1 and S2": "1 Ti at 2.24 to 2.26 Å and 5 Cs at 3.36 to 3.59 Å", "S3": "2 Ti at 2.35 and 2.36 Å (80° apart) and 4 Cs at 3.49 to 4.17 Å"}, "lowest_mixture_of_other_formulas": [{"formula": "Cs4TiS4", "space_group": "P4_2/nmc", "share_of_atoms": 0.692, "formation_energy_eV_per_atom": -1.584, "structure_is_from": "Alexandria"}, {"formula": "Cs2TiS3", "space_group": "Cmcm", "share_of_atoms": 0.231, "formation_energy_eV_per_atom": -1.66, "structure_is_from": "the Materials Project"}, {"formula": "TiS", "space_group": "P-6m2", "share_of_atoms": 0.077, "formation_energy_eV_per_atom": -1.698, "structure_is_from": "the Materials Project"}], "energy_above_that_mixture_meV_per_atom": 3}, "notes_on_the_results": {"notes": ["The lowest orders that were compared lie within 1 meV per magnetic atom of each other, so in this method the crystal would order only below about 10 K, if at all, unless other pairs of spins couple more strongly.", "Through its 4 S, Ti shares an edge with 1 Ti. That count leaves out Cs.", "The magnetic order is undecided, since the lowest states are too close to rank with confidence.", "The band gap runs from the top of the valence bands at the zone-boundary point k = (1, 0, 0) in the majority spin to the bottom of the conduction bands at the zone-boundary point k = (0.5, 0.5, −0.5) in the other. The least direct gap within one spin lies at Γ. Here k is in the reciprocal axes of the conventional cell."], "on_the_method": {"known_error": "On compounds with a large volume per atom in our tests, it missed measured formation enthalpies by 0.06 eV per atom and volumes by 1.7% on average. Its competing phases and elements may have used any of our builds. Put on one zero, their energies agreed within 0.13 meV per atom in nine of ten, but about one magnetic run in fifty ended in another state."}}, "run_times": {"relaxation_and_ground_state": ["The learned potential PET-MAD, first guess at the structure, which DFT may not use (26 atoms): 18 s on 4 vCPUs (AMD EPYC).", "r²SCAN+rVV10 single point, 11 runs (spin-polarised): from 12 s (26 atoms, 8 k-points, light settings) to 40 s (52 atoms, 8 k-points, light settings) on 16 vCPUs (Intel Xeon), summing to 3.9 min.", "r²SCAN+rVV10 single point (26 atoms, 9 k-points, light settings): 23 s on 4 vCPUs (Intel Xeon).", "r²SCAN+rVV10 relaxation, 4 runs (26 atoms, spin-polarised): from 24 s (15 k-points, 2 steps) to 59 s (42 k-points, 2 steps) on 16 vCPUs (Intel Xeon), summing to 3.0 min.", "r²SCAN+rVV10 single point, 4 runs (spin-polarised, light settings): from 45 s (26 atoms, 9 k-points) to 2.2 min (52 atoms, 8 k-points) on 16 vCPUs (Intel Xeon), summing to 6.2 min.", "r²SCAN+rVV10 single point with band energies, 2 runs (26 atoms, 42 k-points, spin-polarised): 68 s (bands at 28 k-points) and 92 s (bands at 43 k-points) on 16 vCPUs (Intel Xeon).", "Together these used 4.2 vCPU-hours."]}}